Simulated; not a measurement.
{"formula": "Pd4SbTe", "space_group": "Cmc2_1", "property": "plasma frequency and Fermi velocity", "method": {"name": "r²SCAN", "program": "The DFT code and BoltzTraP2 26.3.1", "known_error": "In our tests on 28 metals, its plasma frequencies missed the measured ones by 13% in the median and were mostly too high, most of all in the magnets Fe and FeSn, at 1.7 and 2.6 times the measured."}, "notes": ["BoltzTraP2 interpolated the bands from 432 irreducible k-points. The sums over the Fermi surface are at 300 K, without spin–orbit coupling. The plasma frequency is Drude's, unscreened. All electrons are taken to have one mean free path λ, which isn't calculated. Correlations that make electrons heavier are left out."], "values": {"plasma_frequency_eV": 3.27, "rms_fermi_velocity_1e5_m_per_s": 4.81, "resistivity_times_mean_free_path_1e-16_ohm_m2": 23.3, "lowest_plasma_frequency_eV": 2.1, "highest_plasma_frequency_eV": 4.27, "resistivity_times_mean_free_path_along_best_axis_1e-16_ohm_m2": 14.0, "resistivity_times_mean_free_path_along_worst_axis_1e-16_ohm_m2": 57.2}, "structure": {"cell": {"a": 4.309, "b": 19.52, "c": 5.62}, "sites": [["Pd", "4a", 0, 0.0815, 0], ["Pd", "4a", 0, 0.1899, 0.3583], ["Pd", "4a", 0, 0.2165, 0.8429], ["Pd", "4a", 0, 0.3694, 0.135], ["Sb", "4a", 0, 0.3279, 0.5802], ["Te", "4a", 0, 0.0577, 0.5183]], "relaxed_in": "r²SCAN", "starting_structure": "a calculated one from the Alexandria database"}, "ground_state": {"method": "r²SCAN", "program": "dft", "energy_above_hull_meV_per_atom": 99, "magnetic_order": "none"}, "notes_on_the_results": {"notes": ["The plasma frequency is 4.27 eV along a, 3.08 along c and 2.10 along b, with a root mean square of 3.27. On their own k-mesh, these sums have 0.35 states per eV and atom at the Fermi level.", "The resistivity times λ is 14.0 × 10⁻¹⁶ Ω m² along a, 25.3 along c and 57.2 along b, with a harmonic mean of 23.3."]}, "run_times": {"this_property": ["r²SCAN single point with band energies, 5 runs (12 atoms, 216 k-points): from 30 s (bands at 68 k-points) to 76 s (bands at 320 k-points) on 16 vCPUs (Intel Xeon), summing to 4.5 min.", "BoltzTraP2, band interpolation and Boltzmann transport, 3 runs (12 atoms): from 3 s (6 bands, 68 irreducible k-points) to 4 s (7 bands, 432 irreducible k-points) on 4 vCPUs (AMD EPYC), summing to 11 s.", "Together these used 73 vCPU-minutes."]}}